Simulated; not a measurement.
{"formula": "PdTeI", "space_group": "P4_2/mmc", "property": "Bader charges", "method": {"name": "r²SCAN+rVV10, with Bader's analysis of the density", "program": "our DFT code", "known_error": "In our tests on over 100 crystals, our DFT code's and VASP's mean charges of an element differed by 0.01 e in the median, and by about 0.3 e at most, in perchlorates, where our DFT code's match a calculation with all the electrons."}, "notes": ["A Bader charge is not an oxidation state: in a salt it's usually smaller, and in an alloy it also counts how the atoms share the space.", "Our own script averages the atoms' charges, and gives any maximum of the density on a bond between two like atoms of a non-metal or metalloid to those atoms.", "Electrons between the atoms, as in an electride, count as an atom's unless the density has a maximum there.", "The values leave out spin–orbit coupling."], "structure": {"cell": {"a": 7.873, "c": 5.675}, "sites": [["Pd", "4j", 0.2504, 0, 0], ["Te", "4l", 0.2171, 0, 0.5], ["I", "4k", 0.2418, 0.5, 0.5]], "relaxed_in": "r²SCAN+rVV10", "starting_structure": "a calculated one from the Materials Project"}, "values": {"mean_charges_e": {"Pd": -0.04, "Te": 0.26, "I": -0.23}, "mean_basin_volumes_Å3": {"Pd": 17.9, "Te": 29.7, "I": 40.3}}, "ground_state": {"method": "r²SCAN+rVV10", "program": "our DFT code", "energy_above_hull_meV_per_atom": 0, "magnetic_order": "none"}, "run_times": {"this_property": ["Our DFT code, r²SCAN+rVV10 single point with Bader charges (12 atoms, 250 k-points): 46 s on 4 vCPUs (AMD EPYC)."]}}